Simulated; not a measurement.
{"formula": "CsLaS2", "space_group": "R-3m", "property": "Bader charges", "method": {"name": "r²SCAN+rVV10, with Bader's analysis of the density", "program": "our DFT code", "known_error": "In our tests on over 100 crystals, our DFT code's and VASP's mean charges of an element differed by 0.01 e in the median, and by about 0.3 e at most, in perchlorates, where our DFT code's match a calculation with all the electrons."}, "notes": ["A Bader charge is not an oxidation state: in a salt it's usually smaller, and in an alloy it also counts how the atoms share the space.", "Our own script averages the atoms' charges, and gives any maximum of the density on a bond between two like atoms of a non-metal or metalloid to those atoms.", "The remaining notes are on the crystal's structure and ground state.", "The gap in r²SCAN+rVV10 is typically 20 to 30% too narrow, by our tests."], "values": {"mean_charges_e": {"Cs": 0.79, "La": 1.93, "S": -1.36}, "mean_basin_volumes_Å3": {"Cs": 37.8, "La": 21.7, "S": 34.9}}, "structure": {"cell": {"a": 4.31, "c": 24.087}, "sites": [["Cs", "3a", 0, 0, 0], ["La", "3b", 0, 0, 0.5], ["S", "6c", 0, 0, 0.2298]], "relaxed_in": "r²SCAN+rVV10", "starting_structure": "a calculated one from the Materials Project"}, "ground_state": {"method": "r²SCAN+rVV10", "program": "our DFT code", "energy_above_hull_meV_per_atom": 0, "magnetic_order": "none"}, "run_times": {"this_property": ["Our DFT code, r²SCAN+rVV10 single point with Bader charges (4 atoms, 338 k-points): 13 s on 4 vCPUs (AMD EPYC)."]}}